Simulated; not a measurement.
{"formula": "Si2BAs", "space_group": "I-42d", "property": "surface energy and band edges", "of": {"face": "(1 1 2)", "terminations": ["Si, with Si at 0.36 Å and BAs at 0.91 Å beneath it as cut", "BAs, with Si at 0.55 Å beneath it as cut"]}, "method": {"name": "r²SCAN on a slab, with HSE06 for the band edges that are marked so", "program": "dft", "known_error": "In our tests on ten faces, ionisation energies were on average 0.4 eV off in HSE06 and 0.8 in r²SCAN, and up to 1.1 and 1.7 too low (MgO), and seven faces' affinities 0.3 and 0.4 eV off on average, and up to 0.9 and 1.2; the surface energy is untested."}, "notes": ["The band edges are the crystal's own, and leave out the face's states in the gap, which either side may hold.", "The cut breaks 4.5 Si–As (2.39 Å) and 4.5 Si–B (2.03 Å) bonds per nm², for the two new faces together.", "The slab's two sides differ, so its energy and stress are their means, and any pair of numbers is in the order of the terminations.", "The slab is bare and stoichiometric. A learned potential (PET-OMat) chose its cut and starting positions, from which r²SCAN relaxed it, with its middle held. A reconstruction may have been missed."], "caution": "The crystal's structure or ground state is in some doubt; see the notes after the results.", "values": {"mean_surface_energy_J_per_m2": 1.46, "ionisation_energy_eV": [5.18, 5.13], "electron_affinity_eV": [4.91, 4.86], "ionisation_energy_hse06_eV": [5.48, 5.29], "electron_affinity_hse06_eV": [4.85, 4.66], "empty_surface_states_below_conduction_bottom_eV": 0.17, "mean_tensile_surface_stress_averaged_over_directions_N_per_m": 0.6, "outer_atoms_move_out_from_slab_middle_A": [{"Si": 0.12}, {"B": -0.46, "As": 0.31}]}, "structure": {"cell": {"a": 5.085, "c": 10.043}, "sites": [["Si", "8d", 0.188, 0.25, 0.125], ["B", "4a", 0, 0, 0], ["As", "4b", 0, 0, 0.5]], "relaxed_in": "r²SCAN", "starting_structure": "a calculated one from the Alexandria database", "slab": {"atoms": 48, "thickness_A": 17.5, "surface_cell": {"a": 6.18, "b": 7.19, "gamma": 90.0}}}, "ground_state": {"method": "r²SCAN", "program": "dft", "energy_above_hull_meV_per_atom": 20, "magnetic_order": "none"}, "notes_on_the_results": {"notes": ["The remaining notes are on the crystal's structure and ground state.", "In r²SCAN, a gap as narrow as this crystal's is often half the real one, or less."]}, "run_times": {"this_property": ["The learned potential PET-OMat, first guess at the structure, which DFT may not use (8 atoms): 9 s on 4 vCPUs (Intel Xeon).", "The learned potential PET-OMat, screening and relaxations of candidate slabs, 3 runs (at most 128 atoms): from 60 s (1 face) to 5.8 min (13 faces) on 16 vCPUs (AMD EPYC), summing to 8.1 min.", "r²SCAN single point, 24 runs: from 11 s (48 atoms, 6 k-points, cell with vacuum) to 2.4 min (64 atoms, 66 k-points, cell with vacuum) on 16 vCPUs (AMD EPYC), summing to 18 min.", "r²SCAN single point, 11 runs: from 11 s (8 atoms, 252 k-points) to 87 s (8 atoms, 1,656 k-points) on 4 vCPUs (AMD EPYC), summing to 5.5 min.", "r²SCAN relaxation in a fixed cell, 14 runs (cell with vacuum): from 19 s (32 atoms, 16 k-points, 5 steps) to 2.7 min (64 atoms, 32 k-points, 6 steps) on 16 vCPUs (AMD EPYC), summing to 12 min.", "r²SCAN single point with band energies, 5 runs (cell with vacuum): from 40 s (48 atoms, 20 k-points, bands at 16 k-points) to 89 s (80 atoms, 15 k-points, bands at 17 k-points) on 16 vCPUs (AMD EPYC), summing to 5.7 min.", "r²SCAN single point with band energies (8 atoms, 147 k-points, bands at 1 k-point): 6 s on 4 vCPUs (AMD EPYC).", "HSE06 single point with band energies, 2 runs (8 atoms, 147 k-points, bands at 3 k-points): 18 to 21 s each on 16 vCPUs (AMD EPYC).", "HSE06 single point, 6 runs (cell with vacuum): from 39 s (24 atoms, 12 k-points) to 1.9 min (48 atoms, 8 k-points) on 16 vCPUs (AMD EPYC), summing to 7.6 min.", "Together these used 14 vCPU-hours.", "These runs were for 6 cuts of its faces together."]}}